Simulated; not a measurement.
{"formula": "Ge3Si13", "space_group": "P1", "property": "point defect", "of": {"defect": "Al on Ge's site", "site": ["Ge", "1a", 0.5001, 0.8155, 0.062]}, "method": {"name": "DD-RSH-CAM supercell at one k-point, with the atoms held where r²SCAN left them after a search in PBEsol, and corrected for its size", "program": "VASP 6.6.1, with our DFT code for the band gap and the permittivities, and pydefect 0.10.1 for the correction", "known_error": "Four deep acceptors' levels were 0.4 to 1.2 eV deeper than measured."}, "notes": ["Only the nearest neighbours are listed, so longer bonds may be left out.", "A shallow level's depth isn't the hybrid's own, since the model takes its mass and permittivity from the study in r²SCAN."], "caution": "Some of these results are doubtful; see the notes after them.", "structure": {"cell": {"a": 6.714, "b": 10.254, "c": 10.255, "alpha": 81.78, "beta": 70.9, "gamma": 83.74}, "sites": [["Ge", "1a", 0, 0, 0], ["Ge", "1a", 0.0008, 0.3736, 0.8759], ["Ge", "1a", 0.3724, 0.6059, 0.046], ["Ge", "1a", 0.5001, 0.8155, 0.062], ["Ge", "1a", 0.8728, 0.6735, 0.3581], ["Ge", "1a", 0.8739, 0.5506, 0.7305], ["Si", "1a", 0.0004, 0.2499, 0.2506], ["Si", "1a", -0.0003, 0.8787, 0.3754], ["Si", "1a", 0.0002, 0.755, 0.7478], ["Si", "1a", 0.0025, 0.498, 0.4966], ["Si", "1a", 0.3723, 0.8614, 0.2995], ["Si", "1a", 0.3725, 0.7369, 0.6708], ["Si", "1a", 0.3736, 0.1109, 0.5464], ["Si", "1a", 0.3746, 0.2329, 0.1717], ["Si", "1a", 0.3747, 0.4839, 0.4215], ["Si", "1a", 0.378, 0.9884, 0.9176], ["Si", "1a", 0.3794, 0.3597, 0.7941], ["Si", "1a", 0.4931, 0.6882, 0.4384], ["Si", "1a", 0.4962, 0.5636, 0.8082], ["Si", "1a", 0.499, 0.0631, 0.3134], ["Si", "1a", 0.5004, 0.1896, 0.9363], ["Si", "1a", 0.5008, 0.3127, 0.5613], ["Si", "1a", 0.5001, 0.4338, 0.1894], ["Si", "1a", 0.5002, 0.9393, 0.6854], ["Si", "1a", 0.8718, 0.1713, 0.857], ["Si", "1a", 0.8725, 0.0487, 0.2369], ["Si", "1a", 0.8722, 0.4203, 0.1126], ["Si", "1a", 0.8748, 0.2968, 0.4835], ["Si", "1a", 0.8739, 0.9249, 0.6084], ["Si", "1a", 0.8776, 0.7947, 0.982], ["Si", "1a", 0.9948, 0.6234, 0.1228], ["Si", "1a", 0.9994, 0.1264, 0.6239]], "relaxed_in": "r²SCAN", "starting_structure": "a calculated one from the Open Quantum Materials Database"}, "values": {"host_band_gap_eV": 1.04, "stable_charges": [0, -1], "transition_levels": [{"charges": "0/-1", "above_valence_band_eV": 0.03, "below_conduction_band_eV": 1.01, "kind": "shallow acceptor"}]}, "ground_state": {"method": "r²SCAN", "program": "our DFT code", "energy_above_hull_meV_per_atom": 5, "magnetic_order": "none"}, "notes_on_the_results": {"notes": ["Charges from +1 to −1 were calculated, in a supercell of 64 atoms whose images lie 10.3 Å apart. There, at one mean-value k-point, away from Γ, VASP relaxed ten defect structures with PBEsol, and then, with r²SCAN, the best at each charge that the defect held. A relaxation stops, often at its first step in the second functional, once it is predicted to gain under 4 meV more in the first or 8 meV in the second, and that gain is counted. One that runs out of steps may have up to 50 meV left. The size correction (after Kumagai and Oba) uses a static permittivity of 12.2. Of three sites it is on the one that is lowest at a charge of −1, by 0.02 and 0.08 eV in PBEsol. Its other charges were started only there, and on another site its levels may differ. Of the six sites that Ge has, only three were calculated.", "VASP then ran DD-RSH-CAM on two of the defect's structures and on the perfect cell, with the atoms held. Those are the states that were stable in r²SCAN or might become so, and the hybrid hasn't tested any other charge. The valence-band top is the perfect cell's highest level, moved by r²SCAN's step from its k-point to the true top, and the gap of 1.0 eV is DD-RSH-CAM's by our DFT code. DD-RSH-CAM's share of exact exchange falls from 100% at short range to 8% at long range, which is the inverse of the crystal's electronic permittivity, and is half way between at 0.4 Å.", "As the Fermi level rises through the gap, the defect's charge goes from 0 to −1. (0/−1) is shallow: no deeper state of its hole was found, and a hydrogen-like model with a calculated band mass of 0.33 free-electron masses binds it by roughly 0.03 eV. No positive state was found to be stable in the gap.", "Counting from the valence-band top, the study from r²SCAN's energies, in HSE06's gap of 1.1 eV, has (0/−1) shallow, about 0.03 eV from the valence-band top by a hydrogen-like model.", "At a charge of −1, it has 3 Si at 2.41 Å and 1 Ge at 2.44 Å, where Ge had 3 Si at 2.40 Å and 1 Ge at 2.45 Å.", "In DD-RSH-CAM some of the charge is in a band at a charge of 0, so that state is left out.", "These further numbers aren't settled. A state at a charge of 0 isn't counted, since some of the charge is in a band. If it is counted, then by DD-RSH-CAM's own states, at 0 and −1, (0/−1) lies 0.13 eV above the valence-band top. The energy of so spread a hole depends on the cell. At its one k-point, the perfect crystal's highest filled level lies 0.28 eV below the valence-band top, and the hole gains up to 0.14 eV by exchange with itself.", "The remaining notes are on the crystal's structure and ground state.", "At its size, the gap in r²SCAN is typically 20 to 40% too narrow, by our tests, and can be under half the real one."]}, "run_times": {"this_property": ["Our DFT code, r²SCAN DFPT permittivity and Born charges with their ground state (32 atoms, 40 k-points, 105-point k-mesh for the density and further k-points of its own for the field's response): 8.8 min on 16 vCPUs (AMD EPYC).", "Our DFT code, RPA@r²SCAN dielectric matrix at one q-point with its ground state (32 atoms, 2 k-points, 2,749 empty bands, 100 eV screening cutoff): 3.1 min on 16 vCPUs (AMD EPYC).", "Our DFT code, DD-RSH-CAM single point (32 atoms, 18 k-points): 4.4 min on 32 vCPUs (Intel Xeon).", "Our DFT code, DD-RSH-CAM's screened stand-in single point with band energies (32 atoms, 18 k-points, bands at 7 k-points): 7.2 min on 32 vCPUs (AMD EPYC).", "Our DFT code, r²SCAN single point (32 atoms, 18 k-points): 2.0 min on 4 vCPUs (AMD EPYC 7R43).", "Our DFT code, HSE06 single point with band energies (32 atoms, 18 k-points, bands at 7 k-points): 9.7 min on 32 vCPUs (AMD EPYC).", "Our DFT code, r²SCAN single point with band energies (32 atoms, 40 k-points, bands at 4 k-points): 44 s on 4 vCPUs (AMD EPYC 9R45).", "Our DFT code, r²SCAN DFPT Γ-point phonons, permittivity and Born charges with their ground state (32 atoms, 40 k-points, 105-point k-mesh for the density and further k-points of its own for the field's response): 8.2 min on 16 vCPUs (AMD EPYC).", "pydefect, finite-size charge corrections, 10 runs: 2 to 3 s each on 4 vCPUs, summing to 22 s.", "Its runs, timed or not, include those on the perfect crystal, and the semilocal search for the defect's structures."]}}